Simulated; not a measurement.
{"formula": "PaSbH2", "space_group": "R-3m", "property": "refractive index and optical absorption", "method": {"name": "r²SCAN with spin–orbit coupling, by independent particles, with the shift that would give HSE06's gap without the coupling, and without excitons, local fields or phonons", "program": "dft", "known_error": "In our tests it missed 15 measured gaps of compounds of Tl, Pb or Bi by 0.4 eV on average, mostly too low, and eight refractive indices were 4% too high."}, "notes": ["Each transition is smeared by 0.1 eV, which limits how well an onset is placed.", "r²SCAN misplaces the f levels of Pa, so the transitions from or to them are unreliable.", "The remaining notes are on the crystal's structure and ground state.", "Few compounds of Pa have been made, so a missing competing phase is likelier than usual."], "caution": "The crystal's structure or ground state is in some doubt; see the notes after the results.", "values": {"refractive_index_at_long_wavelengths": 5.67, "electronic_permittivity": 32.2, "refractive_index_at_589_nm": 4.13, "refractive_index_at_589_nm_by_polarisation": {"across c": 3.84, "along c": 4.69}, "birefringence_at_long_wavelengths": 1.366, "birefringence_at_589_nm": 0.849, "abbe_number": null, "onset_of_direct_absorption_at_1_per_μm_eV": 0.4, "onset_above_band_gap_eV": 0.12, "onset_of_direct_absorption_at_10_per_μm_eV": 0.67, "direct_absorption_at_589_nm_per_μm": 63, "efficiency_of_an_ideal_solar_cell_0.5_μm_thick_by_direct_absorption_percent": 3.9}, "structure": {"cell": {"a": 3.828, "c": 13.959}, "sites": [["Pa", "3a", 0, 0, 0], ["Sb", "3b", 0, 0, 0.5], ["H", "6c", 0, 0, 0.3025]], "relaxed_in": "r²SCAN", "starting_structure": "a calculated one from the Alexandria database"}, "ground_state": {"method": "r²SCAN", "program": "dft", "energy_above_hull_meV_per_atom": 0, "magnetic_order": "none"}, "notes_on_the_results": {"notes": ["Every transition is moved down by 0.15 eV, which without the coupling would make the least direct gap 0.55 eV, as in HSE06. The coupling narrows r²SCAN's least direct gap by 0.27 eV, to 0.43 eV, which the shift makes 0.28 eV. The band gap is taken as 0.28 eV too, since the change in r²SCAN's would leave the one in HSE06 at 0.50 eV, above that direct gap.", "Some polarisation reaches 1 per μm at 0.32 eV, and at 0.52 eV all of them do, a spread of 0.20 eV. By axis, it is first reached at 0.52 eV across c and 0.32 eV along c.", "Up to 7 eV, the mean ε₂, smoothed by 0.1 eV, has peaks of 28 at 1.3 eV and 17 at 4.1 eV.", "Light of 589 nm lies above the direct gap, so the index there is the real part of a complex one, which we haven't tested and which can change fast with the wavelength. The mean index doesn't rise from 656 nm to 486, where it is 4.44 and 3.34, so it has no Abbe number.", "Sunlight (AM1.5G) offers 69.0 mA/cm² above the band gap of 0.28 eV, of which a film 500 nm thick on a mirror, with no reflection at its front, absorbs 67.6. With only the radiative loss of a perfect absorber with that gap, a film's efficiency would be 3.9%.", "Without the coupling, by the same functional and shift, absorption would reach 1 per μm at 0.55 eV, which is at its band gap of 0.55 eV; the spread between polarisations would be 0.15 eV; at 589 nm the absorption would be 60 per μm and the index 3.63; a film's efficiency would be 16.7%.", "The remaining notes are on the crystal's structure and ground state.", "In r²SCAN, a gap as narrow as this crystal's is often half the real one, or less."]}, "run_times": {"this_property": ["HSE06 single point with band energies (4 atoms, 245 k-points, bands at 4 k-points): 49 s on 16 vCPUs (Intel Xeon).", "HSE06 single point (4 atoms, 245 k-points): 19 s on 16 vCPUs (Intel Xeon).", "r²SCAN+SOC single point with band energies (4 atoms, 245 k-points, with a search for the band edges over many further k-points): 17 s on 4 vCPUs (Intel Xeon).", "r²SCAN+SOC ground state and band symmetries (4 atoms, 8×8×8 k-mesh): 9 s on 16 vCPUs (Intel Xeon).", "r²SCAN+SOC single point with independent-particle optics (4 atoms, 500 k-points, 62,500-point k-mesh for the optics, 52 empty bands): 12 min on 32 vCPUs (Intel Xeon).", "r²SCAN single point with independent-particle optics (4 atoms, 500 k-points, 62,500-point k-mesh for the optics, 41 bands): 50 s on 16 vCPUs (Intel Xeon).", "r²SCAN single point with independent-particle optics (4 atoms, 675 k-points, 41 bands, k·p interpolation between the k-points): 34 s on 4 vCPUs (Intel Xeon).", "Together these used 6.9 vCPU-hours."]}}